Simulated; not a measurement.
{"formula": "RhP3O9", "space_group": "Cc", "property": "orbital make-up of the electronic states", "method": {"name": "r²SCAN, with Löwdin's projections of the states", "program": "our DFT code", "known_error": "In our tests on 61 crystals, our DFT code and VASP agreed within 0.05 eV on a centre and 1 point on a share nine times in ten, but another choice of orbitals often changes a share by 10 to 60% of itself, and typically moves a centre by 0.1 eV, or by 0.3 for an early metal's d and 0.7 for a metal's p."}, "notes": ["Our DFT code projects the states on free atoms' orbitals, made orthogonal by Löwdin's method, and our own script averages over energy, so counts and shares are approximate.", "A shell's centre is the mean energy of the middle 80% of its filled states, over all its element's atoms, and its marks are the means around their 10% and 90% points. Its count includes its share of the bonds, so a formally empty shell has one too.", "Energies are from the valence-band top, and states are counted down to −12 eV. A shell may have gaps between its marks, so its centre is a mean and needn't be a level. Weight in a distant band can pull a mark far out, and the centre too.", "The shares of the highest filled and the lowest empty state are means over any states that are degenerate with them. Those within 0.3 eV can differ, since a flatter band nearby can outweigh that state.", "The rest of the states lies in shells that aren't named, such as most elements' outer s, or in no orbital, as between the atoms. Most metals' empty p shells aren't projected on, so their neighbours' counts and shares take in part of that weight.", "The remaining notes are on the crystal's structure and ground state.", "A crystal with this formula and space group has been made, but this one began from another, predicted structure, and needn't have the same arrangement of atoms.", "In our tests on compounds of Rh, Ir, Pd, Pt or Au with oxygen or a halogen, the gap in r²SCAN was typically 30 to 50% narrower than HSE06's, which may itself be too wide."], "caution": "Some of these results are doubtful; see the notes after them.", "structure": {"cell": {"a": 13.039, "b": 6.48, "c": 9.329, "beta": 126.49}, "sites": [["Rh", "4a", 0, 0.2409, 0], ["P", "4a", 0.1356, 0.1009, 0.8198], ["P", "4a", 0.2444, 0.45, 0.7397], ["P", "4a", 0.3629, 0.0876, 0.6782], ["O", "4a", 0.0228, 0.1119, 0.8239], ["O", "4a", 0.12, 0.0282, 0.1757], ["O", "4a", 0.1543, 0.4129, 0.0863], ["O", "4a", 0.1686, 0.3257, 0.7945], ["O", "4a", 0.2627, 0.0413, 0.0057], ["O", "4a", 0.2849, 0.2889, 0.6534], ["O", "4a", 0.3547, 0.4592, 0.4106], ["O", "4a", 0.391, 0.0232, 0.3381], ["O", "4a", 0.475, 0.1406, 0.6795]], "relaxed_in": "r²SCAN", "starting_structure": "a calculated one from the Alexandria database"}, "values": {"filled_shells": {"Rh 4d": {"electrons_per_atom": 7.2, "centre_eV": -2.02, "lower_mark_eV": -6.9, "upper_mark_eV": -0.2}, "P 3p": {"electrons_per_atom": 1.0, "centre_eV": -7.06, "lower_mark_eV": -10.8, "upper_mark_eV": -3.1}, "O 2p": {"electrons_per_atom": 4.8, "centre_eV": -4.63, "lower_mark_eV": -8.3, "upper_mark_eV": -2.2}}, "shares_within_0.3_eV_of_the_valence_band_top_percent": {"Rh 4d": 65, "O 2p": 31, "P 3p": 1, "the rest": 2}, "shares_within_0.3_eV_of_the_conduction_band_bottom_percent": {"Rh 4d": 61, "O 2p": 23, "P 3p": 3, "the rest": 13}, "shares_of_the_highest_filled_state_percent": {"Rh 4d": 62, "O 2p": 36, "P 3p": 1, "the rest": 2}, "shares_of_the_lowest_empty_state_percent": {"Rh 4d": 61, "O 2p": 18, "P 3p": 6, "the rest": 15}}, "ground_state": {"method": "r²SCAN", "program": "our DFT code", "energy_above_hull_meV_per_atom": 18, "magnetic_order": "none"}, "notes_on_the_results": {"notes": ["What a shell has below the lowest energy that is counted, as in the 2s bands of N, O and F, is left out, so its count can be short. That limit may run through a band here, so the marks and centres of P 3p may depend on it.", "The remaining notes are on the crystal's structure and ground state.", "The crystal lies 18 meV per atom above another structure of this formula, one built by analogy with a form of IrP₃O₉, in space group P-1."]}, "run_times": {"this_property": ["Our DFT code, r²SCAN single point with density of states (26 atoms, 5×5×5 k-mesh, 10×10×10 k-mesh for the density of states): 2.4 min on 16 vCPUs (AMD EPYC)."]}}